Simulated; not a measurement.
{"formula": "Ba2SrGa", "space_group": "P4/mmm", "property": "electric field gradients and quadrupole couplings", "method": {"name": "r²SCAN", "program": "dft", "known_error": "In our tests on 74 crystals, 83 quadrupole couplings of various elements lay typically 10% from the measured ones, and within 25% four times in five, though small ones can be far off."}, "notes": ["The gradients are for atoms at rest. Vzz is the tensor's principal value of largest size. A coupling is the size of eQVzz/h, for the isotope's tabulated quadrupole moment Q (Stone, IAEA, INDC(NDS)-0833, 2021)."], "caution": "Some of these results are doubtful; see the notes after them.", "values": {"sites": {"Ba": {"Vzz_1e21_V_per_m2": 2.93, "asymmetry": 0.0, "isotope": "137Ba", "quadrupole_coupling_size_MHz": 16.7, "highest_NQR_line_MHz": 8.35}, "Sr": {"Vzz_1e21_V_per_m2": 1.71, "asymmetry": 0.0, "isotope": "87Sr", "quadrupole_coupling_size_MHz": 12.6, "highest_NQR_line_MHz": 2.11}, "Ga": {"Vzz_1e21_V_per_m2": -1.44, "asymmetry": 0.0, "Vzz_axis": "along c", "isotope": "69Ga", "quadrupole_coupling_size_MHz": 5.96, "highest_NQR_line_MHz": 2.98}}}, "structure": {"cell": {"a": 4.188, "c": 10.728}, "sites": [["Ba", "2g", 0, 0, 0.3264], ["Sr", "1c", 0.5, 0.5, 0], ["Ga", "1d", 0.5, 0.5, 0.5]], "relaxed_in": "r²SCAN", "starting_structure": "a calculated one from the Alexandria database"}, "ground_state": {"method": "r²SCAN", "program": "dft", "energy_above_hull_meV_per_atom": 45, "magnetic_order": "none"}, "notes_on_the_results": {"notes": ["By Löwdin's projections, Ga's p orbital along the axis of Vzz holds 0.79 electrons, and the two across it 0.64 each on average. These counts move charge from anions to cations, so they compare only between sites with like neighbours, and to about 0.03 electron. In our tests an imbalance of under 0.2 electron followed the gradient poorly.", "At Ba and Sr, a coarser mesh of k-points may change the gradient by up to a quarter, or by 0.04 × 10²¹ V/m² where it is small."]}, "run_times": {"this_property": ["r²SCAN single point with electric field gradients (4 atoms, 5,488 k-points): 16 s on 16 vCPUs (AMD EPYC).", "r²SCAN single point with electric field gradients (4 atoms, 2,250 k-points): 20 s on 4 vCPUs (AMD EPYC).", "r²SCAN single point (4 atoms, 1,152 k-points): 17 s on 4 vCPUs (AMD EPYC).", "Together these used 6.7 vCPU-minutes."]}}